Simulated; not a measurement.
{"formula": "Ba2AuZn3Sn4", "space_group": "P-4m2", "property": "Bader charges", "method": {"name": "r²SCAN, with Bader's analysis of the density", "program": "our DFT code", "known_error": "In our tests on over 100 crystals, our DFT code's and VASP's mean charges of an element differed by 0.01 e in the median, and by about 0.3 e at most, in perchlorates, where our DFT code's match a calculation with all the electrons."}, "notes": ["Sites are numbered by element in the order of the structure's list, and are given only where an element's atoms differ by 0.05 e or more.", "A Bader charge is not an oxidation state: in a salt it's usually smaller, and in an alloy it also counts how the atoms share the space.", "Our own script averages the atoms' charges, and gives any maximum of the density on a bond between two like atoms of a non-metal or metalloid to those atoms.", "Electrons between the atoms, as in an electride, count as an atom's unless the density has a maximum there.", "The values leave out spin–orbit coupling."], "values": {"mean_charges_e": {"Ba": 1.26, "Au": -0.93, "Zn": -0.11, "Sn": -0.31}, "charges_of_unlike_sites_e": {"Zn1": 0.0, "Zn2": -0.17, "Sn1": -0.39, "Sn2": -0.37, "Sn3": -0.25}, "mean_basin_volumes_Å3": {"Ba": 27.5, "Au": 27.3, "Zn": 19.7, "Sn": 29.1}}, "structure": {"cell": {"a": 4.787, "c": 11.237}, "sites": [["Ba", "2g", 0, 0.5, 0.242], ["Au", "1a", 0, 0, 0], ["Zn", "1b", 0.5, 0.5, 0], ["Zn", "2g", 0, 0.5, 0.6341], ["Sn", "1c", 0.5, 0.5, 0.5], ["Sn", "1d", 0, 0, 0.5], ["Sn", "2g", 0, 0.5, 0.8729]], "relaxed_in": "r²SCAN", "starting_structure": "a calculated one from the Alexandria database"}, "ground_state": {"method": "r²SCAN", "program": "our DFT code", "energy_above_hull_meV_per_atom": 16, "magnetic_order": "none"}, "run_times": {"this_property": ["Our DFT code, r²SCAN single point with Bader charges (10 atoms, 384 k-points): 49 s on 4 vCPUs (AMD EPYC)."]}}